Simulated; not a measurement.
{"formula": "Hf3Ge2", "space_group": "P4/mbm", "property": "a structure, formation energy and energy above competing phases from up to four learned potentials", "method": {"name": "a look by learned potentials, starting from the crystal as relaxed in r²SCAN", "program": "UPET 0.3.1; MACE 0.3.16; ASE 3.30", "run_in": "the learned potential PET-MAD", "as_run": ["Learned potentials relaxed the crystal again, with its symmetry kept, so the structure and all values here come from their relaxations and not from DFT's. They give no moments and no gap. This is PET-MAD's structure."], "in_general": "Up to four learned potentials, and not DFT, relax the crystal, its elements and its likeliest competing phases: PET-MAD 1.6 and PET-OMATPES, which learned r²SCAN, and PET-OMat and MACE-MPA-0, which learned PBE. The first that suits it gives the values. None has dispersion or tells magnetic orders apart. For nine in ten dense, nonmagnetic crystals, volume was within 1% of r²SCAN's, and energy above competing phases within 25 meV per atom. ASE relaxes each structure, and our own scripts compare their energies. A gas is taken as a solid, with a fixed correction to r²SCAN's gas in the potentials that learned that functional."}, "notes": ["potential | learned from | space group | volume (Å³ per atom) | formation energy (eV per atom) | height above the lowest mixture (meV per atom)", "Fixed settings of the potentials' relaxations of a crystal and its competing phases, unless a run says otherwise: BFGS moves the atoms and the cell together, in steps of up to 0.15 Å, until the forces are under 0.003 eV/Å or ten energies in a row lie within 0.04 meV per atom. It stops after 300 steps, or fewer in a cell of over 20 atoms, and has then settled only if its energy moved by under 2 meV per atom in the last fifth of those steps."], "values": {"volume_in_a_learned_potential_at_its_own_relaxed_structure_in_Å³_per_atom": 18.66, "formation_energy_in_a_learned_potential_at_its_own_relaxed_structures_in_eV_per_atom": -0.754, "energy_above_competing_phases_in_a_learned_potential_at_its_own_relaxed_structures_in_meV_per_atom": -13}, "structure": {"cell": {"a": 7.115, "c": 3.703}, "sites": [["Hf", "2a", 0, 0, 0], ["Hf", "4h", 0.1698, 0.6698, 0.5], ["Ge", "4g", 0.3692, 0.8692, 0]], "relaxed_in": "r²SCAN", "starting_structure": "a calculated one from the Materials Project"}, "notes_on_the_results": {"notes": ["Learned potentials relaxed the crystal again, with its symmetry kept, so the structure and all values here come from their relaxations and not from DFT's. They give no moments and no gap. This is PET-MAD's structure.", "Relaxed Hf₃Ge₂: space group P4/mbm, 10 atoms in the primitive cell, 18.66 Å³ per atom, 12.11 g/cm³", "{\"group\": \"P4/mbm\", \"cell\": {\"a\": 7.107, \"c\": 3.695}, \"sites\": [[\"Hf\", \"2a\", 0, 0, 0], [\"Hf\", \"4h\", 0.1699, 0.6699, 0.5], [\"Ge\", \"4g\", 0.3695, 0.8695, 0]]}", "Neighbours: Hf1 has 4 Ge at 2.79 Å and 10 Hf (8 at 3.22 and 2 at 3.69 Å). Hf2 has 6 Ge (2 at 2.73 and 4 at 2.84 Å) and 5 Hf (4 at 3.22 and 1 at 3.42 Å). Ge has 1 Ge at 2.62 Å and 8 Hf (2 at 2.73, 2 at 2.79 and 4 at 2.84 Å).", "PET-MAD | r²SCAN | P4/mbm | 18.66 | −0.754 | −13", "PET-OMATPES | r²SCAN | P4/mbm | 18.66 | −0.770 | −17", "PET-OMat | PBE | P4/mbm | 18.96 | −0.695 | −21", "MACE-MPA-0 | PBE | P4/mbm | 18.68 | −0.706 | −8", "Each potential's energies are on its own scale. It relaxed the elements too, and the listed phases that were likeliest to compete: 5 compounds of other formulas. In PET-MAD the energy above these competing phases is −13 meV per atom, which is the height above the mixture.", "In PET-MAD, the lowest mixture is 60% Hf₅Ge₄ (from the Materials Project, space group Pnma) and 40% Hf₂Ge (from the Materials Project, space group I4/mcm), by atoms. In PET-OMATPES and PET-OMat, it is 60% Hf₅Ge₄ (structure by analogy, space group P4_12_12) and 40% Hf₂Ge (from the Materials Project, space group I4/mcm), by atoms. In MACE-MPA-0, it is 64% Hf₅Ge₃ (from the Materials Project, space group P6_3/mcm) and 36% Hf₅Ge₄ (from the Materials Project, space group Pnma), by atoms.", "Relaxing the crystal took 8 steps in PET-MAD, 6 steps in PET-OMATPES (from PET-MAD's result), 9 steps in PET-OMat and 8 steps in MACE-MPA-0."]}, "run_times": {"this_calculation": ["The learned potentials MACE-MPA-0, PET-MAD, PET-OMat and PET-OMATPES, relaxation in each, 10 runs: from 16 s (10 atoms) to 38 s (36 atoms) on 4 vCPUs, summing to 4.8 min."]}}